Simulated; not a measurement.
{"formula": "BaLaMnO4", "space_group": "Pnma", "property": "band gap and magnetic moments under pressure", "method": {"name": "r²SCAN+U (U = 1.7 eV on Mn), from cells of slightly less and more volume with the shape and atoms relaxed, at 0 K", "program": "dft", "known_error": "In our tests of r²SCAN on nine mostly stiff crystals without moments, the gap's dE/d ln V was on average 1.0 eV from the measured one and its dE/dP 7 meV per GPa, though a soft crystal's error per GPa can be many times that, and those tests say nothing of a magnet's slopes."}, "notes": ["The remaining notes are on the crystal's structure and ground state.", "In our tests on oxides, the gap in r²SCAN with a U missed measured ones by 0.5 eV on average, and was about as often too wide as too narrow.", "r²SCAN+U can choose the wrong magnetic order, or give one to a crystal that really has none."], "caution": "The crystal's structure or ground state is in some doubt; see the notes after the results.", "structure": {"cell": {"a": 6.965, "b": 5.745, "c": 10.289}, "sites": [["Ba", "4c", 0.1559, 0.25, 0.4249], ["La", "4c", 0.0087, 0.25, 0.7911], ["Mn", "4c", 0.1683, 0.25, 0.0778], ["O", "4a", 0, 0, 0], ["O", "4c", 0.3453, 0.25, 0.9183], ["O", "8d", 0.2214, 0.5198, 0.6827]], "relaxed_in": "r²SCAN+U (U = 1.7 eV on Mn)", "starting_structure": "a guess, made by putting other elements into another crystal's structure, and relaxing or resizing it with learned potentials"}, "values": {"gap_slope_with_pressure_meV_per_GPa": 17.7, "gap_slope_with_log_volume_eV": -2.23, "least_direct_gap_slope_with_log_volume_eV": -1.96, "log_moment_slope_with_log_volume": 0.2, "hydrostatic_bulk_modulus_GPa": 126}, "ground_state": {"method": "r²SCAN+U", "program": "dft", "energy_above_hull_meV_per_atom": 0, "band_gap_eV": 2.01, "magnetic_order": "antiferromagnetic"}, "notes_on_the_results": {"notes": ["With 2% less and more volume (steps of 0.02 in ln V), and the shape and atoms relaxed, in the same magnetic order, the pressure changes by +2.62 and −2.40 GPa, which is a bulk modulus of 126 GPa. Each 1% of volume changes a by 0.39%, b by 0.27% and c by 0.34%.", "The r²SCAN+U gap changes by +44 meV when squeezed and by −45 meV when stretched, so dE/d ln V is −2.23 eV and dE/dP is 17.7 meV per GPa.", "The least direct gap changes by +39 meV when squeezed and by −39 meV when stretched, so its dE/d ln V is −1.96 eV and its dE/dP is 15.6 meV per GPa.", "The integral of the spin density's size, which is 0.60 μB per atom, changes by −0.39% when squeezed and by +0.40% when stretched, so d ln m/d ln V is 0.20.", "The remaining notes are on the crystal's structure and ground state.", "In rougher runs, whose k-points may differ, another magnetic order lies only 1.7 meV per Mn above the one that is given, and has a gap in r²SCAN+U that is about 0.4 eV narrower."]}, "run_times": {"this_property": ["r²SCAN+U relaxation in a fixed cell, 6 runs (28 atoms, 96 k-points, spin-polarised): from 66 s (3 steps) to 3.0 min (5 steps) on 16 vCPUs, summing to 12 min.", "r²SCAN+U single point with band energies, 3 runs (28 atoms, 96 k-points, bands at 29 k-points, spin-polarised): 40 to 49 s each on 16 vCPUs (Intel Xeon), summing to 2.3 min.", "Together these used 3.8 vCPU-hours."]}}